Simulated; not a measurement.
{"formula": "SrHfS3", "space_group": "Pnma", "property": "infrared spectrum", "method": {"name": "r²SCAN, from the harmonic vibrations at Γ and the Born charges", "program": "dft", "known_error": "In our tests of r²SCAN on 200 measured infrared and Raman lines of 41 crystals, half of the frequencies were within 1.6% and nine in ten within 7%, soft ones worst, but no intensity was compared with a measurement."}, "notes": ["By symmetry, the optical modes are 7Ag + 5B1g + 7B2g + 5B3g, seen in Raman spectra alone; 9B1u + 7B2u + 9B3u, seen in infrared spectra alone; and 8Au, seen in neither.", "Only a few kinds of bond are examined in naming a mode's motion, so it may also stretch others.", "The lines are at their harmonic, transverse frequencies. Stability away from Γ wasn't calculated. Intensities are areas, averaged over directions and for a mole of the formula as it's written. A relative one has the largest as 100, and is null where symmetry forbids the line. Brackets give the direction of the field that is absorbed. Only the main shares of the kinetic energy are given.", "The values leave out spin–orbit coupling.", "The remaining notes are on the crystal's structure and ground state.", "The gap in r²SCAN is typically 20 to 30% too narrow, by our tests.", "With spin–orbit coupling a gap in r²SCAN is usually too narrow, so it needn't be nearer the real one than the gap without."], "caution": "Some of these results are doubtful; see the notes after them.", "structure": {"cell": {"a": 7.088, "b": 9.746, "c": 6.741}, "sites": [["Sr", "4c", 0.0768, 0.25, 0.4768], ["Hf", "4a", 0, 0, 0], ["S", "4c", 0.4823, 0.25, 0.5941], ["S", "8d", 0.1981, 0.548, 0.694]], "relaxed_in": "r²SCAN", "starting_structure": "a calculated one from the Materials Project"}, "values": {"infrared_active_lines": 25, "strongest_line_cm-1": 126, "its_intensity_km_per_mol": 553, "total_intensity_km_per_mol": 4311, "highest_polar_longitudinal_frequency_cm-1": 385, "lines": [{"frequency_cm-1": 42, "symmetry": "Au", "relative_intensity": null, "raman_active": false, "kinetic_energy": "Hf 79%"}, {"frequency_cm-1": 49, "symmetry": "B2u (∥ b)", "relative_intensity": 3, "raman_active": false, "kinetic_energy": "Hf 90%"}, {"frequency_cm-1": 63, "symmetry": "Au", "relative_intensity": null, "raman_active": false, "kinetic_energy": "Hf 96%"}, {"frequency_cm-1": 70, "symmetry": "B1u (∥ c)", "relative_intensity": 22, "raman_active": false, "kinetic_energy": "Hf 56%, Sr 32%"}, {"frequency_cm-1": 76, "symmetry": "B3u (∥ a)", "relative_intensity": 29, "raman_active": false, "kinetic_energy": "Hf 52%, Sr 30%, S 17%"}, {"frequency_cm-1": 78, "symmetry": "B1u (∥ c)", "relative_intensity": 8, "raman_active": false, "kinetic_energy": "Sr 51%, Hf 28%, S 20%"}, {"frequency_cm-1": 78, "symmetry": "Au", "relative_intensity": null, "raman_active": false, "kinetic_energy": "Sr 71%, Hf 17%"}, {"frequency_cm-1": 80, "symmetry": "B2u (∥ b)", "relative_intensity": 10, "raman_active": false, "kinetic_energy": "Hf 55%, Sr 35%"}, {"frequency_cm-1": 80, "symmetry": "B3u (∥ a)", "relative_intensity": 13, "raman_active": false, "kinetic_energy": "Sr 65%, Hf 26%"}, {"frequency_cm-1": 85, "symmetry": "B2g", "relative_intensity": null, "raman_active": true, "kinetic_energy": "Sr 87%"}, {"frequency_cm-1": 89, "symmetry": "Ag", "relative_intensity": null, "raman_active": true, "kinetic_energy": "Sr 88%"}, {"frequency_cm-1": 94, "symmetry": "B3g", "relative_intensity": null, "raman_active": true, "kinetic_energy": "Sr 97%"}, {"frequency_cm-1": 102, "symmetry": "Ag", "relative_intensity": null, "raman_active": true, "kinetic_energy": "Sr 73%, S 27%"}, {"frequency_cm-1": 111, "symmetry": "B1g", "relative_intensity": null, "raman_active": true, "kinetic_energy": "Sr 86%"}, {"frequency_cm-1": 114, "symmetry": "B2g", "relative_intensity": null, "raman_active": true, "kinetic_energy": "Sr 83%, S 17%"}, {"frequency_cm-1": 124, "symmetry": "B3u (∥ a)", "relative_intensity": 7, "raman_active": false, "kinetic_energy": "Hf 57%, S 35%"}, {"frequency_cm-1": 125, "symmetry": "Au", "relative_intensity": null, "raman_active": false, "kinetic_energy": "S 65%, Hf 26%"}, {"frequency_cm-1": 126, "symmetry": "B2u (∥ b)", "relative_intensity": 100, "raman_active": false, "kinetic_energy": "S 76%, Sr 16%"}, {"frequency_cm-1": 127, "symmetry": "B1u (∥ c)", "relative_intensity": 76, "raman_active": false, "kinetic_energy": "S 39%, Sr 38%, Hf 23%"}, {"frequency_cm-1": 130, "symmetry": "Ag", "relative_intensity": null, "raman_active": true, "kinetic_energy": "S 79%, Sr 21%"}, {"frequency_cm-1": 138, "symmetry": "B2g", "relative_intensity": null, "raman_active": true, "kinetic_energy": "S 86%"}, {"frequency_cm-1": 139, "symmetry": "B1g", "relative_intensity": null, "raman_active": true, "kinetic_energy": "S 96%"}, {"frequency_cm-1": 144, "symmetry": "B2u (∥ b)", "relative_intensity": 1, "raman_active": false, "kinetic_energy": "Hf 66%, S 19%, Sr 15%"}, {"frequency_cm-1": 147, "symmetry": "Au", "relative_intensity": null, "raman_active": false, "kinetic_energy": "Hf 50%, S 50%"}, {"frequency_cm-1": 150, "symmetry": "B1u (∥ c)", "relative_intensity": 2, "raman_active": false, "kinetic_energy": "S 87%"}, {"frequency_cm-1": 159, "symmetry": "B3u (∥ a)", "relative_intensity": 0, "raman_active": false, "kinetic_energy": "S 43%, Hf 38%, Sr 20%"}, {"frequency_cm-1": 163, "symmetry": "B3u (∥ a)", "relative_intensity": 44, "raman_active": false, "kinetic_energy": "S 57%, Sr 30%"}, {"frequency_cm-1": 163, "symmetry": "B1u (∥ c)", "relative_intensity": 13, "raman_active": false, "kinetic_energy": "Hf 39%, S 38%, Sr 24%"}, {"frequency_cm-1": 167, "symmetry": "Ag", "relative_intensity": null, "raman_active": true, "kinetic_energy": "S 99%"}, {"frequency_cm-1": 168, "symmetry": "B3u (∥ a)", "relative_intensity": 79, "raman_active": false, "kinetic_energy": "S 55%, Hf 28%, Sr 18%"}, {"frequency_cm-1": 173, "symmetry": "B3g", "relative_intensity": null, "raman_active": true, "kinetic_energy": "S 100%"}, {"frequency_cm-1": 181, "symmetry": "B1u (∥ c)", "relative_intensity": 4, "raman_active": false, "kinetic_energy": "Hf 73%, Sr 19%"}, {"frequency_cm-1": 185, "symmetry": "B2u (∥ b)", "relative_intensity": 51, "raman_active": false, "kinetic_energy": "S 69%, Hf 26%", "motion": "stretches Hf–S"}, {"frequency_cm-1": 188, "symmetry": "B2g", "relative_intensity": null, "raman_active": true, "kinetic_energy": "S 93%"}, {"frequency_cm-1": 191, "symmetry": "Au", "relative_intensity": null, "raman_active": false, "kinetic_energy": "S 64%, Hf 26%"}, {"frequency_cm-1": 197, "symmetry": "B1g", "relative_intensity": null, "raman_active": true, "kinetic_energy": "S 91%"}, {"frequency_cm-1": 203, "symmetry": "B1u (∥ c)", "relative_intensity": 28, "raman_active": false, "kinetic_energy": "S 81%"}, {"frequency_cm-1": 212, "symmetry": "Ag", "relative_intensity": null, "raman_active": true, "kinetic_energy": "S 86%"}, {"frequency_cm-1": 220, "symmetry": "B3u (∥ a)", "relative_intensity": 9, "raman_active": false, "kinetic_energy": "S 84%"}, {"frequency_cm-1": 223, "symmetry": "B1u (∥ c)", "relative_intensity": 21, "raman_active": false, "kinetic_energy": "S 91%"}, {"frequency_cm-1": 234, "symmetry": "B3g", "relative_intensity": null, "raman_active": true, "kinetic_energy": "S 97%"}, {"frequency_cm-1": 237, "symmetry": "B3u (∥ a)", "relative_intensity": 15, "raman_active": false, "kinetic_energy": "S 75%, Hf 21%"}, {"frequency_cm-1": 237, "symmetry": "Ag", "relative_intensity": null, "raman_active": true, "kinetic_energy": "S 97%"}, {"frequency_cm-1": 238, "symmetry": "B2g", "relative_intensity": null, "raman_active": true, "kinetic_energy": "S 98%"}, {"frequency_cm-1": 246, "symmetry": "B2g", "relative_intensity": null, "raman_active": true, "kinetic_energy": "S 94%"}, {"frequency_cm-1": 281, "symmetry": "B2u (∥ b)", "relative_intensity": 1, "raman_active": false, "kinetic_energy": "S 98%", "motion": "stretches Hf–S"}, {"frequency_cm-1": 287, "symmetry": "Au", "relative_intensity": null, "raman_active": false, "kinetic_energy": "S 98%", "motion": "stretches Hf–S"}, {"frequency_cm-1": 289, "symmetry": "B3u (∥ a)", "relative_intensity": 76, "raman_active": false, "kinetic_energy": "S 98%", "motion": "stretches Hf–S"}, {"frequency_cm-1": 294, "symmetry": "Au", "relative_intensity": null, "raman_active": false, "kinetic_energy": "S 97%", "motion": "stretches Hf–S"}, {"frequency_cm-1": 297, "symmetry": "B1u (∥ c)", "relative_intensity": 65, "raman_active": false, "kinetic_energy": "S 98%", "motion": "stretches Hf–S"}, {"frequency_cm-1": 300, "symmetry": "B1g", "relative_intensity": null, "raman_active": true, "kinetic_energy": "S 100%", "motion": "stretches Hf–S"}, {"frequency_cm-1": 303, "symmetry": "B2u (∥ b)", "relative_intensity": 99, "raman_active": false, "kinetic_energy": "S 98%", "motion": "stretches Hf–S"}, {"frequency_cm-1": 306, "symmetry": "B3g", "relative_intensity": null, "raman_active": true, "kinetic_energy": "S 100%", "motion": "stretches Hf–S"}, {"frequency_cm-1": 308, "symmetry": "Ag", "relative_intensity": null, "raman_active": true, "kinetic_energy": "S 100%", "motion": "stretches Hf–S"}, {"frequency_cm-1": 396, "symmetry": "B1g", "relative_intensity": null, "raman_active": true, "kinetic_energy": "S 99%", "motion": "stretches Hf–S"}, {"frequency_cm-1": 399, "symmetry": "B2g", "relative_intensity": null, "raman_active": true, "kinetic_energy": "S 100%", "motion": "stretches Hf–S"}, {"frequency_cm-1": 421, "symmetry": "B3g", "relative_intensity": null, "raman_active": true, "kinetic_energy": "S 100%", "motion": "stretches Hf–S"}]}, "ground_state": {"method": "r²SCAN", "program": "dft", "energy_above_hull_meV_per_atom": 7, "magnetic_order": "none"}, "notes_on_the_results": {"notes": ["The second strongest line, at 303 cm⁻¹, is 99% as strong as the strongest, so a small error could make them change places.", "The Born charges, as means over directions and each element's atoms, are 2.48 for Sr, 6.73 for Hf and −3.07 for S. A line's dipole needn't follow from the mean Born charges, since their principal values run from −5.50 to −1.66 for S.", "The remaining notes are on the crystal's structure and ground state.", "The crystal lies 7 meV per atom above another structure of this formula, one from OQMD in space group Pnma too but with its atoms arranged differently."]}, "run_times": {"this_property": ["r²SCAN DFPT Γ-point phonons, permittivity and Born charges with their ground state (20 atoms, 36 k-points, further k-points of its own for the field's response): 3.1 min on 16 vCPUs (AMD EPYC)."]}}